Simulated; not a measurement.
{"formula": "TaPt12Al3", "space_group": "P4/mmm", "property": "optical response and colour of a metal", "method": {"name": "r²SCAN", "program": "dft", "known_error": "In our tests on 21 metals, its reflectance near 633 nm missed the measured one by 4 percentage points in the median, but by 19 to 28 in copper, TiN and AuAl₂, and in an earlier test by 38 in VN."}, "notes": ["The spectrum is that of independent particles, without local fields or spin–orbit coupling. The free electrons' damping isn't calculated, but taken as 0.1 eV. The transitions between bands are smeared by 0.1 eV, and their lifetimes, which would smooth peaks and dips, are left out.", "A reflectance is a flat surface's at normal incidence, and the colour is that of its mirror reflection in daylight. They and ε are means over polarisations. The film is free-standing and has that mean ε, and the sunlight is AM1.5G. The sphere is far smaller than the wavelength, and a value for a range is a mean over photon energy.", "The lowest plasmon is taken as the first energy at which ε₁ rises through zero with an ε₂ under 2, or under 5 if that zero is sharp."], "structure": {"cell": {"a": 3.917, "c": 15.608}, "sites": [["Ta", "1a", 0, 0, 0], ["Pt", "1c", 0.5, 0.5, 0], ["Pt", "1d", 0.5, 0.5, 0.5], ["Pt", "2h", 0.5, 0.5, 0.2506], ["Pt", "4i", 0, 0.5, 0.1252], ["Pt", "4i", 0, 0.5, 0.3763], ["Al", "1b", 0, 0, 0.5], ["Al", "2g", 0, 0, 0.2592]], "relaxed_in": "r²SCAN", "starting_structure": "a calculated one from the Alexandria database"}, "values": {"unscreened_plasma_energy_of_free_electrons_eV": 2.89, "least_unscreened_plasma_energy_over_polarisations_eV": 2.6, "polarisation_of_plasmon_and_onset": "across c", "lowest_plasmon_eV": null, "interband_onset_eV": null, "reflectance_percent": {"450 nm": 62, "550 nm": 61, "633 nm": 60, "650 nm": 60}, "permittivity_at_633_nm": {"ε1": 13, "ε2": 38}, "interband_ε2": {"0.5 eV": 29, "0.75 eV": 26, "1 eV": 25, "1.25 eV": 27, "1.5 eV": 31, "2 eV": 37, "3 eV": 20, "5 eV": 7.1}, "colour_CIELAB": {"L*": 82, "a*": -1, "b*": -1, "C*": 2}, "sunlight_absorbed_by_an_opaque_piece_percent": 42, "daylight_through_a_10_nm_film_percent": 11, "width_of_hyperbolic_range_eV": 0.0, "absorption_of_a_small_sphere_in_water_um2_per_um3": {"400 to 700 nm": 8.7, "700 to 1350 nm": 2.6}, "mean_interband_ε2_from_800_to_2500_nm": 27}, "ground_state": {"method": "r²SCAN", "program": "dft", "energy_above_hull_meV_per_atom": 2, "magnetic_order": "none"}, "notes_on_the_results": {"notes": ["The free electrons' plasma energy is 2.89 eV (3.0 across c and 2.6 along c). The plasmon is given for light polarised across c, where the crystal conducts best. That polarisation's ε₁ first rises through zero at 0.52 eV, but with an ε₂ of 35 that is too damped to count as a plasmon. That polarisation has no plasmon up to 24 eV.", "Up to 8 eV, the mean ε₂ of the transitions between bands has a local peak of 38 at 1.9 eV. For light polarised across c, the ε₂ of the transitions between bands is already over 1 at 0.3 eV, the lowest energy that is looked at, so no onset is given.", "The absorption of a small sphere of it in water has no strong, clear peak between 0.5 and 5 eV, but rises to 74 μm² per μm³ by 5 eV. The sphere's plasmon needs ε₁ near −3.5 and a small ε₂.", "From 6.51 eV to 6.89 eV, ε₁ is negative for one polarisation and positive for another, and that is the widest of several such stretches. But to count as hyperbolic it has to be larger in size than ε₂ in both, and no such range is 0.05 eV wide. Within that stretch it comes nearest at 6.72 eV, where ε is 0.55 + 5.9i across c and −0.36 + 5.9i along c."]}, "run_times": {"this_property": ["r²SCAN single point with independent-particle optics (16 atoms, 256 k-points, 128-point k-mesh for the optics, 260 bands, k·p interpolation between the k-points): 4.0 min on 4 vCPUs (AMD EPYC)."]}}